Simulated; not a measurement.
{"formula": "LaAg3Al2", "space_group": "P6/mmm", "property": "relaxed structure and formation energy", "method": {"name": "r²SCAN", "program": "dft", "known_error": "On alloys and other crystals with few anions or none in our tests, it missed measured formation enthalpies by 0.05 eV per atom and volumes by 1.5% on average."}, "notes": ["A learned potential took the relaxation's first steps, and DFT finished it. No distortion of lower symmetry was looked for, except any that an order of spins or orbitals brings, so the crystal may be unstable against one.", "The hull is built from a list of measured and predicted phases of these elements, in the same method. Most of those were relaxed by a learned potential and then loosely by DFT, which in a few left the potential's cell as it was.", "In our tests the cohesive energies of 22 transition metals missed by 0.4 eV per atom on average, and a compound carries its elements' errors in proportion.", "The states at the Fermi level are averaged over about 0.1 eV.", "The formation energy is relative to double hcp La, fcc Ag and fcc Al.", "A real form can lie above another if it is made at high pressure or temperature. DFT can also misrank two forms, as r²SCAN puts rutile above anatase, and hcp Co above bcc."], "structure": {"cell": {"a": 5.738, "c": 4.253}, "sites": [["La", "1a", 0, 0, 0], ["Ag", "3g", 0.5, 0, 0.5], ["Al", "2c", "1/3", "2/3", 0]], "relaxed_in": "r²SCAN", "before_relaxation": {"source": "a calculated one from the Materials Project", "space_group": "P6/mmm", "cell": {"a": 5.808, "c": 4.265}, "sites": [["La", "1a", 0, 0, 0], ["Ag", "3g", 0.5, 0, 0.5], ["Al", "2c", "1/3", "2/3", 0]]}}, "values": {"formation_energy_eV_per_atom": -0.273, "energy_above_hull_meV_per_atom": 85, "cohesive_energy_eV_per_atom": 3.56, "band_gap_eV": 0.0, "states_at_fermi_level_per_eV_per_atom": 0.51, "unenhanced_sommerfeld_coefficient_mJ_per_K2_per_mol_of_atoms": 1.19, "density_g_per_cm3": 7.07, "volume_Å3_per_atom": 20.22, "magnetic_order": "none", "dimensions_of_bonding": 3, "is_polar": false, "nearest_neighbours_Å": {"Ag–Al": 2.7, "La–Al": 3.31}, "neighbours": {"La": "6 Al at 3.31 Å, 12 Ag at 3.57 Å and 2 La at 4.25 Å", "Ag": "4 Al at 2.70 Å, 4 Ag at 2.87 Å and 4 La at 3.57 Å [icosahedron]", "Al": "6 Ag at 2.70 Å, 3 La at 3.31 Å and 3 Al at 3.31 Å"}, "lowest_mixture_of_other_formulas": [{"formula": "La2Ag5Al5", "space_group": "Pmmm", "share_of_atoms": 0.8, "formation_energy_eV_per_atom": -0.394, "structure_is_from": "Alexandria"}, {"formula": "La14Ag51", "space_group": "P-6", "share_of_atoms": 0.155, "formation_energy_eV_per_atom": -0.253, "structure_is_from": "the Materials Project"}, {"formula": "Ag", "share_of_atoms": 0.045}], "energy_above_that_mixture_meV_per_atom": 81}, "measured": ["Measured: volume 20.21 Å³/atom (diffraction)."], "notes_on_the_results": {"notes": ["The crystal lies 85 meV per atom above another structure of this formula, one from the Materials Project in space group Cmmm. That structure has a formation energy of −0.359 eV per atom and 20.2 Å³ per atom, and is listed with 6 atoms in its primitive cell. On its own mesh of k-points, that structure's gap is zero in r²SCAN.", "The relaxed crystal is itself among the listed phases, one from the Materials Project, and the Materials Project or the COD lists a sample in its space group.", "No lower state came from starting with parallel or opposed spins."]}, "run_times": {"relaxation_and_ground_state": ["r²SCAN single point, 9 runs: from 6 s (6 atoms, 288 k-points, light settings) to 31 s (12 atoms, 144 k-points, spin-polarised, light settings) on 4 vCPUs (AMD EPYC), summing to 2.6 min.", "r²SCAN relaxation (6 atoms, 441 k-points, 5 steps): 22 s on 4 vCPUs (AMD EPYC).", "r²SCAN single point with band energies (6 atoms, 441 k-points, bands at 171 k-points): 9 s on 4 vCPUs (AMD EPYC).", "Together these used 12 vCPU-minutes."]}}